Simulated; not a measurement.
{"formula": "LaYRh2", "space_group": "P4/mmm", "property": "optical response and colour of a metal", "method": {"name": "r²SCAN", "program": "dft", "known_error": "In our tests on 21 metals, its reflectance near 633 nm missed the measured one by 4 percentage points in the median, but by 19 to 28 in copper, TiN and AuAl₂, and in an earlier test by 38 in VN."}, "notes": ["The spectrum is that of independent particles, without local fields or spin–orbit coupling. The free electrons' damping isn't calculated, but taken as 0.1 eV. The transitions between bands are smeared by 0.1 eV, and their lifetimes, which would smooth peaks and dips, are left out.", "A reflectance is a flat surface's at normal incidence, and the colour is that of its mirror reflection in daylight. They and ε are means over polarisations. The film is free-standing and has that mean ε, and the sunlight is AM1.5G. The sphere is far smaller than the wavelength, and a value for a range is a mean over photon energy.", "r²SCAN misplaces the f levels of La, so the transitions from or to them are unreliable.", "The lowest plasmon is taken as the first energy at which ε₁ rises through zero with an ε₂ under 2, or under 5 if that zero is sharp. The strongest peak of energy loss can lie far higher. Over 8 eV ε₁ often grazes zero, so the plasmon can be many eV wide, and another zero could have counted. Its energy hasn't been tested against measurement."], "structure": {"cell": {"a": 3.466, "c": 7.126}, "sites": [["La", "1a", 0, 0, 0], ["Y", "1b", 0, 0, 0.5], ["Rh", "2h", 0.5, 0.5, 0.266]], "relaxed_in": "r²SCAN", "starting_structure": "a calculated one from the Alexandria database"}, "values": {"unscreened_plasma_energy_of_free_electrons_eV": 3.92, "least_unscreened_plasma_energy_over_polarisations_eV": 3.45, "polarisation_of_plasmon_and_onset": "across c", "lowest_plasmon_eV": 10.82, "interband_onset_eV": null, "reflectance_percent": {"450 nm": 45, "550 nm": 44, "633 nm": 51, "650 nm": 53}, "permittivity_at_633_nm": {"ε1": -2.6, "ε2": 13}, "interband_ε2": {"0.5 eV": 76, "0.75 eV": 48, "1 eV": 33, "1.25 eV": 24, "1.5 eV": 20, "2 eV": 13, "3 eV": 13, "5 eV": 8.7}, "plasmonic_quality_−ε1/ε2_at_633_nm": 0.19, "colour_CIELAB": {"L*": 73, "a*": 3, "b*": 0, "C*": 3}, "sunlight_absorbed_by_an_opaque_piece_percent": 42, "daylight_through_a_10_nm_film_percent": 32, "width_of_hyperbolic_range_eV": 0.0, "absorption_of_a_small_sphere_in_water_um2_per_um3": {"400 to 700 nm": 17, "700 to 1350 nm": 6.3}, "mean_interband_ε2_from_800_to_2500_nm": 36}, "ground_state": {"method": "r²SCAN", "program": "dft", "energy_above_hull_meV_per_atom": 95, "magnetic_order": "none"}, "notes_on_the_results": {"notes": ["The free electrons' plasma energy is 3.92 eV (4.1 across c and 3.4 along c). The plasmon is given for light polarised across c, where the crystal conducts best. That polarisation's ε₁ first rises through zero at 2.05 eV, but with an ε₂ of 12 that is too damped to count as a plasmon. The lowest zero that is sharp, or has little loss, is the plasmon at 10.82 eV.", "For light polarised across c, the ε₂ of the transitions between bands is already over 1 at 0.3 eV, the lowest energy that is looked at, so no onset is given. A clear window, in which it stays under 1 just above the plasmon, is looked for only where the plasmon lies under 5 eV.", "At 633 nm, depending on the polarisation, it reflects 48% across c and 56% along c, a contrast of 8 points.", "The absorption of a small sphere of it in water has no strong, clear peak between 0.5 and 5 eV, but rises to 60 μm² per μm³ by 5 eV. The sphere's plasmon needs ε₁ near −3.5 and a small ε₂.", "From 2.55 eV to 3.04 eV, ε₁ is negative for one polarisation and positive for another, and that is the widest of several such stretches. But to count as hyperbolic it has to be larger in size than ε₂ in both, and no such range is 0.05 eV wide. Within that stretch it comes nearest at 2.72 eV, where ε is 2.5 + 13i across c and −1.7 + 15i along c."]}, "run_times": {"this_property": ["r²SCAN single point with independent-particle optics (4 atoms, 648 k-points, 324-point k-mesh for the optics, 81 bands, k·p interpolation between the k-points): 42 s on 4 vCPUs (Intel Xeon)."]}}